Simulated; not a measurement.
{"formula": "TiTa6Ru5", "space_group": "Cmmm", "property": "orbital make-up of the electronic states", "method": {"name": "r²SCAN, with Löwdin's projections of the states", "program": "our DFT code", "known_error": "In our tests on 61 crystals, our DFT code and VASP agreed within 0.05 eV on a centre and 1 point on a share nine times in ten, but another choice of orbitals often changes a share by 10 to 60% of itself, and typically moves a centre by 0.1 eV, or by 0.3 for an early metal's d and 0.7 for a metal's p."}, "notes": ["Our DFT code projects the states on free atoms' orbitals, made orthogonal by Löwdin's method, and our own script averages over energy, so counts and shares are approximate.", "A shell's centre is the mean energy of the middle 80% of its filled states, over all its element's atoms, and its marks are the means around their 10% and 90% points. Its count includes its share of the bonds, so a formally empty shell has one too.", "Energies are from the Fermi level, and states are counted down to −12 eV, or −17 for Ti 3d and Ta 5d. A shell may have gaps between its marks, so its centre is a mean and needn't be a level. Weight in a distant band can pull a mark far out, and the centre too.", "Densities of states are of both spins, and are converged to about 5%, except beside narrow peaks and in dips. Those at the Fermi level are averaged over about 0.1 eV, so beside a steep edge they take in its tail.", "The rest of the states lies in shells that aren't named, such as most elements' outer s, or in no orbital, as between the atoms. Most metals' empty p shells aren't projected on, so their neighbours' counts and shares take in part of that weight.", "These states are calculated without spin–orbit coupling, which would split Ta 5d."], "values": {"filled_shells": {"Ti 3d": {"electrons_per_atom": 3.2, "centre_eV": -1.57, "lower_mark_eV": -4.3, "upper_mark_eV": -0.4}, "Ta 5d": {"electrons_per_atom": 3.8, "centre_eV": -3.34, "lower_mark_eV": -5.5, "upper_mark_eV": -0.9}, "Ru 4d": {"electrons_per_atom": 7.3, "centre_eV": -3.72, "lower_mark_eV": -5.5, "upper_mark_eV": -1.9}}, "states_at_the_fermi_level_per_eV_per_atom": 0.66, "mean_states_per_eV_per_atom_in_ranges_from_the_fermi_level": {"−1.5 to 0 eV": 0.54, "−0.3 to 0 eV": 0.49, "0 to 0.3 eV": 1.07, "0 to 1.5 eV": 1.32}, "shares_at_the_fermi_level_percent": {"Ru 4d": 44, "Ta 5d": 43, "Ti 3d": 6, "the rest": 7}, "states_at_the_fermi_level_per_eV_per_atom_of_its_element": {"Ti 3d": 0.46, "Ta 5d": 0.56, "Ru 4d": 0.7}}, "structure": {"cell": {"a": 4.451, "b": 13.415, "c": 6.34}, "sites": [["Ti", "2a", 0, 0, 0], ["Ta", "4l", 0, 0.5, 0.2487], ["Ta", "8n", 0, 0.1647, 0.2477], ["Ru", "2d", 0, 0, 0.5], ["Ru", "4i", 0, 0.3306, 0], ["Ru", "4j", 0, 0.332, 0.5]], "relaxed_in": "r²SCAN", "starting_structure": "a calculated one from the Alexandria database"}, "ground_state": {"method": "r²SCAN", "program": "our DFT code", "energy_above_hull_meV_per_atom": 99, "magnetic_order": "none"}, "notes_on_the_results": {"notes": ["Within 1.5 eV of the Fermi level the density of states, per eV and atom and averaged over about 0.1 eV, is highest (1.44) at +1.00 eV. Within 1.5 eV of the Fermi level it is lowest (0.45) at the lower end of that range."]}, "run_times": {"this_property": ["Our DFT code, r²SCAN single point with density of states (12 atoms, 486 k-points, 2,816-point k-mesh for the density of states): 36 s on 16 vCPUs (AMD EPYC)."]}}